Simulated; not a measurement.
{"material": "amorphous Si₆₄Zn₁₄Ca₁₁P₁₁ oxide", "family": "silicate glasses and oxynitrides", "design": {"base": "Si", "second": "Zn", "second_percent": 14, "third": "Ca", "third_percent": 11, "fourth": "P", "fourth_percent": 11, "nitrogen": 0}, "nominal_atomic_percent": {"Ca": 3.92, "O": 64.35, "P": 3.92, "Si": 22.82, "Zn": 4.99}, "method": "One cell of this glass, which learned potentials quenched from the melt and DFT then relaxed. One cell's values scatter about the glass's. Springs kept the hot anions from pairing. So fast a quench leaves more disorder than a real glass has, and the composition may really crystallise or unmix. VASP then calculated the cells in r²SCAN+rVV10 at one k-point, without spin. A cell counts as relaxed if no force is over 0.15 eV/Å. A learned potential proposes how the ions follow a strain or a field, and directions in which it slides are pinned. That can leave one cell's modulus a fifth too high. The moduli are Voigt's averages, an upper bound. Neighbours are counted within 1.32 times the cation's usual distance to its three nearest anions, and their means are over the cations. The mean bond length averages each kind of bond's median. The formation energy is from the elements' crystals and molecules, whose runs had their own cutoff and k-meshes, with no correction. The electrons' responses are plain r²SCAN's. The spectrum is of independent electrons on a finer mesh, with the empty bands raised by HSE06's shift. Tauc's line is fitted where α is 30,000 to 200,000 per cm, and no gap is given where it ends well below the cells' lowest transitions. The index is at 633 nm, from ε∞ in a finite field, with that spectrum's dispersion.", "check_against_measurements": {"summary": "Against measurements on dense films and bulk glasses of oxides and oxynitrides, this method's mean error, and its root-mean-square error in a change, were: density 1% low and 5% (45 cases); Young's modulus 18% low and 21% (29 cases); index 1% high and 3% (34 cases); dielectric constant κ 3% low and 37% (76 cases); Tauc gap 13% low and 23% (31 cases, and 1 with no value). Over amorphous materials of all sorts, they were 1% high and 2% for 50 bond lengths, and 1% high and 13% for 53 coordination numbers. No formation energy or thermal conductivity was compared.", "properties": {"density": {"bar": "met", "least_change_taken_as_resolved": "12%"}, "Young's modulus": {"bar": "missed, with an error in a change of 21% (23% among films), against a bar of 11% and 64% for predicting no change", "least_change_taken_as_resolved": "26%"}, "refractive index": {"bar": "missed, with an error in a change of 4.1% among films, against a bar of 3.5% and 19% for predicting no change", "least_change_taken_as_resolved": "7%"}, "dielectric constant κ": {"bar": "missed, with an error in a change of 37% (45% among films), against a bar of 15% and 90% for predicting no change", "least_change_taken_as_resolved": "57%"}, "Tauc gap": {"bar": "missed, with an error in a change of 23%, against a bar of 9% and 39% for predicting no change", "least_change_taken_as_resolved": "26%"}, "mean bond length": {"bar": "missed, with an error in a change of 2.7% among films, against a bar of 2% and 22% for predicting no change", "least_change_taken_as_resolved": "4%"}, "mean coordination number": {"bar": "missed, with an error in a change of 13% (15% among films), against a bar of 10% and 69% for predicting no change", "least_change_taken_as_resolved": "17%"}}}, "atoms_in_the_cell": {"Ca": 4, "O": 65, "P": 4, "Si": 23, "Zn": 5}, "density_g_per_cm3": 2.798, "youngs_modulus_gpa": 64.613, "mean_coordination": 4.25, "mean_bond_length_angstrom": 1.786, "formation_energy_ev_per_atom": -2.804, "static_dielectric_constant": 5.907, "refractive_index": 1.567, "tauc_gap_ev": 5.527, "bulk_modulus_gpa": 38.025, "shear_modulus_gpa": 26.551, "electronic_dielectric_constant": 2.423, "hse06_gap_between_levels_at_gamma_ev": 5.508, "failures": [], "structure_from_the_learned_potential": {"cubic_cell_side_angstrom": 11.086, "positions_angstrom": {"Ca": [[4.429, 9.91, 9.663], [7.715, 9.612, 4.534], [4.359, 3.09, 9.674], [8.591, 6.059, 5.535]], "O": [[0.908, 4.579, 4.048], [0.525, 8.847, 3.962], [10.547, 7.63, 10.648], [2.382, 4.363, 8.548], [10.342, 7.388, 5.511], [6.107, 0.631, 4.504], [8.88, 6.054, 9.09], [9.35, 3.887, 4.888], [2.673, 2.449, 3.965], [4.499, 3.793, 7.34], [6.351, 1.845, 2.24], [0.974, 11.041, 10.597], [6.372, 10.169, 6.59], [1.041, 7.619, 8.541], [1.683, 0.093, 3.309], [5.776, 7.848, 2.935], [6.471, 5.652, 9.633], [7.808, 5.836, 3.236], [8.133, 10.724, 8.313], [5.888, 8.519, 8.406], [7.04, 1.393, 6.829], [0.215, 2.146, 4.774], [10.466, 9.669, 8.52], [6.516, 10.294, 2.497], [2.051, 10.036, 8.522], [2.167, 1.991, 1.506], [9.729, 1.945, 6.851], [7.316, 7.918, 5.992], [0.311, 4.014, 1.62], [1.57, 6.31, 2.298], [10.699, 1.546, 1.037], [4.668, 8.105, 6.114], [2.316, 8.872, 2.202], [1.216, 3.0, 10.466], [0.836, 9.142, 6.373], [9.759, 9.866, 5.286], [4.207, 7.562, 10.156], [8.434, 6.508, 0.579], [2.02, 7.242, 10.985], [3.556, 5.148, 10.77], [9.6, 1.697, 9.557], [3.192, 7.228, 4.12], [0.777, 1.236, 8.265], [9.417, 10.545, 10.815], [8.372, 8.486, 9.692], [11.028, 10.082, 1.698], [6.231, 2.721, 10.881], [0.471, 5.436, 9.996], [4.129, 0.556, 2.669], [8.104, 3.476, 1.409], [8.595, 1.416, 4.649], [5.576, 4.366, 1.922], [8.23, 8.302, 2.361], [10.931, 3.657, 8.28], [10.179, 6.176, 2.589], [7.947, 3.72, 8.905], [6.268, 8.802, 0.358], [2.041, 3.581, 6.157], [3.227, 0.981, 9.594], [6.712, 3.245, 4.893], [5.222, 5.743, 4.904], [7.275, 5.389, 7.238], [3.86, 6.898, 1.475], [3.149, 5.962, 6.48], [5.783, 0.385, 8.741]], "P": [[7.585, 5.156, 8.727], [10.804, 8.795, 5.306], [6.786, 0.12, 7.686], [3.472, 6.597, 11.056]], "Si": [[6.595, 8.738, 1.909], [0.986, 4.103, 9.299], [10.762, 0.018, 0.455], [1.106, 9.784, 2.772], [6.474, 3.211, 1.318], [6.088, 8.479, 6.836], [2.742, 7.357, 2.594], [4.08, 6.77, 5.4], [9.787, 2.385, 5.305], [0.813, 9.125, 7.993], [10.453, 2.096, 8.281], [0.439, 5.257, 2.659], [5.724, 0.57, 2.907], [1.449, 3.204, 4.724], [9.045, 7.136, 10.307], [1.78, 0.441, 9.258], [0.784, 6.989, 10.002], [2.69, 1.273, 2.862], [9.104, 9.909, 9.36], [0.807, 2.65, 0.909], [3.055, 4.446, 7.063], [7.076, 1.737, 5.201], [8.689, 6.713, 2.193]], "Zn": [[5.764, 5.907, 2.981], [6.168, 7.496, 10.024], [8.265, 3.858, 3.283], [5.873, 4.398, 6.172], [8.208, 2.624, 10.475]]}}, "structure_relaxed_by_dft": {"cubic_cell_side_angstrom": 11.088, "positions_angstrom": {"Ca": [[4.429, 9.908, 9.652], [7.717, 9.616, 4.526], [4.35, 3.094, 9.676], [8.606, 6.069, 5.543]], "O": [[0.915, 4.591, 4.057], [0.529, 8.853, 3.969], [10.549, 7.635, 10.662], [2.379, 4.362, 8.554], [10.357, 7.385, 5.507], [6.113, 0.63, 4.498], [8.89, 6.053, 9.089], [9.353, 3.891, 4.9], [2.678, 2.458, 3.963], [4.502, 3.797, 7.35], [6.355, 1.846, 2.231], [0.966, 11.034, 10.602], [6.388, 10.168, 6.585], [1.023, 7.611, 8.539], [1.686, 0.094, 3.319], [5.778, 7.861, 2.938], [6.487, 5.654, 9.634], [7.816, 5.843, 3.249], [8.119, 10.728, 8.325], [5.9, 8.525, 8.402], [7.044, 1.385, 6.826], [0.217, 2.152, 4.766], [10.457, 9.67, 8.517], [6.52, 10.302, 2.484], [2.045, 10.029, 8.53], [2.163, 1.982, 1.503], [9.739, 1.933, 6.85], [7.324, 7.922, 5.979], [0.316, 4.014, 1.63], [1.579, 6.313, 2.294], [10.692, 1.545, 1.044], [4.673, 8.106, 6.114], [2.322, 8.88, 2.202], [1.206, 2.996, 10.471], [0.827, 9.147, 6.375], [9.754, 9.852, 5.282], [4.209, 7.558, 10.149], [8.43, 6.504, 0.581], [2.023, 7.245, 10.983], [3.545, 5.154, 10.772], [9.595, 1.698, 9.564], [3.203, 7.228, 4.115], [0.774, 1.225, 8.272], [9.409, 10.545, 10.821], [8.371, 8.479, 9.69], [11.027, 10.081, 1.703], [6.224, 2.731, 10.882], [0.467, 5.436, 10.007], [4.132, 0.564, 2.666], [8.107, 3.481, 1.416], [8.603, 1.411, 4.649], [5.582, 4.377, 1.937], [8.232, 8.308, 2.358], [10.934, 3.65, 8.283], [10.187, 6.185, 2.581], [7.952, 3.723, 8.898], [6.267, 8.802, 0.351], [2.044, 3.578, 6.164], [3.226, 0.978, 9.605], [6.72, 3.246, 4.893], [5.228, 5.742, 4.91], [7.284, 5.401, 7.242], [3.863, 6.903, 1.463], [3.147, 5.966, 6.485], [5.768, 0.379, 8.721]], "P": [[7.598, 5.158, 8.726], [10.81, 8.793, 5.304], [6.785, 0.116, 7.682], [3.471, 6.603, 11.052]], "Si": [[6.601, 8.743, 1.903], [0.981, 4.103, 9.308], [10.755, 0.016, 0.462], [1.106, 9.787, 2.775], [6.475, 3.219, 1.32], [6.095, 8.483, 6.828], [2.75, 7.362, 2.59], [4.081, 6.77, 5.401], [9.792, 2.385, 5.308], [0.803, 9.123, 7.995], [10.453, 2.087, 8.286], [0.444, 5.264, 2.662], [5.728, 0.572, 2.9], [1.453, 3.211, 4.727], [9.049, 7.135, 10.314], [1.777, 0.433, 9.267], [0.78, 6.989, 10.008], [2.69, 1.275, 2.864], [9.099, 9.909, 9.363], [0.801, 2.649, 0.915], [3.054, 4.45, 7.071], [7.083, 1.733, 5.2], [8.692, 6.714, 2.195]], "Zn": [[5.765, 5.922, 2.985], [6.172, 7.495, 10.017], [8.247, 3.863, 3.299], [5.882, 4.399, 6.182], [8.193, 2.617, 10.47]]}}, "run_times": ["melt and quench on the learned potential PET-MAD-S 1.6 (with VASP's single points, to correct its pressure), 6 runs (101 atoms): 3,363 to 9,725 s each on 4 vCPUs (AMD EPYC, Intel Xeon).", "r²SCAN+rVV10 relaxation in VASP, 6 runs (101 atoms): 469 to 3,201 s each on 16 vCPUs (AMD EPYC, Intel Xeon).", "r²SCAN response to a field in VASP, 4 runs (101 atoms): 1,365 to 2,714 s each on 16 vCPUs (AMD EPYC).", "r²SCAN response to a field in VASP (again, by damped steps, as the Born charges had missed their sum rule), 2 runs (101 atoms): 2,842 to 3,633 s each on 16 vCPUs (AMD EPYC).", "r²SCAN+rVV10 force constants in VASP, 4 runs (101 atoms): 1,068 to 1,928 s each on 16 vCPUs (AMD EPYC).", "r²SCAN+rVV10 elastic constants in VASP, 5 runs (101 atoms): 1,802 to 3,283 s each on 16 vCPUs (AMD EPYC, Intel Xeon).", "HSE06 levels in VASP, 4 runs (101 atoms): 153 to 247 s each on 16 vCPUs (AMD EPYC, Intel Xeon).", "r²SCAN optical spectrum in VASP, 4 runs (101 atoms): 639 to 1,029 s each on 16 vCPUs (AMD EPYC).", "r²SCAN+rVV10 elastic constants in VASP, with no result: 3,248 s on 16 vCPUs (AMD EPYC)."]}